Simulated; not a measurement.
{"formula": "Ag6SiO4(SeO4)", "space_group": "I4_1/amd", "property": "point defect", "of": {"defect": "N on O's site", "site": ["O", "16h", 0, 0.0577, 0.8231]}, "method": {"name": "r²SCAN supercell at one k-point, searched from several starting structures in PBEsol, corrected for its size, and set against HSE06's band edges", "program": "VASP 6.6.1, with our DFT code for the band edges and the permittivity, and pydefect 0.10.1 for the correction", "known_error": "Twenty-four acceptors' levels were 0.26 eV from measured ones on average, and mostly too deep; formation energies were 0.5 eV off for Schottky and Frenkel pairs, nearly all in halides, and a like calculation of neutral oxygen vacancies was 0.8 eV off; those tests had no host whose gap r²SCAN closes."}, "notes": ["The remaining notes are on the crystal's structure and ground state.", "r²SCAN puts Cu's and Ag's filled d levels too high, so such a compound's gap is typically 0.8 to 1.5 eV too narrow, and can close."], "caution": "Some of these results are doubtful; see the notes after them.", "values": {"host_band_gap_eV": 0.81, "stable_charges": null, "transition_levels": null, "formation_energy_with_fermi_level_at_valence_band_top_eV": {"0": null, "-1": 5.26}, "formation_energy_with_fermi_level_in_mid_gap_eV": null, "growth_for_these_energies": {"chemical_potentials_from_elements_at_0_K_eV": {"N": -1.03, "O": -0.47}, "in_equilibrium_with": ["N₂ gas at 1000 K and 1 bar", "solid Ag₃O from the Materials Project", "solid SiO₂ from the Materials Project", "solid Ag₂SeO₃ from the Materials Project"]}, "unpaired_electrons": {"0": 1}}, "structure": {"origin_choice": 2, "cell": {"a": 7.024, "c": 18.122}, "sites": [["Ag", "8e", 0, 0.25, 0.111], ["Ag", "16f", 0.2022, 0, 0], ["Si", "4a", 0, 0.75, 0.125], ["Se", "4b", 0, 0.25, 0.375], ["O", "16h", 0, 0.057, 0.4268], ["O", "16h", 0, 0.0577, 0.8231]], "relaxed_in": "r²SCAN", "starting_structure": "a guess, made by putting other elements into another crystal's structure, and relaxing or resizing it with learned potentials"}, "ground_state": {"method": "r²SCAN", "program": "our DFT code", "energy_above_hull_meV_per_atom": 0, "magnetic_order": "none"}, "notes_on_the_results": {"notes": ["Charges from +1 to −1 were calculated, in a supercell of 64 atoms whose images lie 9.9 Å apart. There, at one mean-value k-point, away from Γ, VASP relaxed ten defect structures with PBEsol, and then, with r²SCAN, the best at each charge that the defect held. A relaxation stops, often at its first step in the second functional, once it is predicted to gain under 4 meV more in the first or 8 meV in the second, and that gain is counted. One that runs out of steps may have up to 50 meV left. The size correction (after Kumagai and Oba) uses a static permittivity of 8.2 to 9.0 by axis, from our DFT code's perturbation theory with r²SCAN. That functional gives this crystal next to no gap, so the permittivity is a rough one, from a coarse k-mesh that avoids the points of high symmetry. Of two sites it is on the one that is lowest at a charge of −1, by 0.03 eV in PBEsol. Its other charges were started only there, and on another site its levels may differ.", "Aligned by the mean electrostatic potential, HSE06's valence-band top lies 0.68 eV below r²SCAN's, and its conduction-band bottom 0.12 eV above r²SCAN's, whose gap is 0.01 eV with the supercell's settings. Since its bands meet or nearly do, r²SCAN's edges needn't be the same states as HSE06's, so whatever rests on them is rough. Unless it is said below, a deep level stays put while those edges move, so its depth changes by that edge's shift.", "The defect is neutral at every Fermi level, with no level in the gap. No positive state was found to be stable in the gap (though the crossing (+1/0) lies only 0.34 eV inside the valence band). It isn't clear whether one of its orbitals shifts with a band edge from r²SCAN to HSE06, which leaves its acceptor level (between 0.30 and 0.81 eV above the valence-band top) and its formation energy unsettled.", "At a charge of 0, with one unpaired electron and 49% of the atoms' spin on one N and three Ag, it has 1 Si at 1.73 Å and 3 Ag at 2.09 to 2.25 Å, where O had 1 Si at 1.65 Å and 2 Ag at 2.20 Å.", "By these energies the crystal can't form from O₂ at 1000 K and 1 bar (−1.10 eV for O), so the growth that needs the least of that gas is taken, whether or not it is the best.", "Not every starting structure settled in the search for a distortion that traps a hole at a charge of −1, so a lower state at a charge of 0 may have been missed.", "These numbers aren't settled, and are only for information. The charges that came out stable are 0. With the Fermi level at the valence-band top, the formation energy came out at 4.62 eV at a charge of +1 and 4.28 eV at 0. In mid-gap the formation energy came out at 4.28 eV.", "In our runs such a defect very seldom keeps an odd electron at every Fermi level, so another stable charge and its level may well have been missed. Only the nearest neighbours are listed, so longer bonds may be left out."]}, "run_times": {"this_property": ["Our DFT code, r²SCAN single point (32 atoms, 32 k-points): 19 s on 4 vCPUs (AMD EPYC).", "Our DFT code, HSE06 single point, 2 runs (32 atoms, 32 k-points): 2.8 to 3.0 min each on 16 vCPUs (AMD EPYC).", "Our DFT code, HSE06 single point with band energies (32 atoms, 32 k-points, bands at 3 k-points): 2.7 min on 32 vCPUs (AMD EPYC).", "Our DFT code, r²SCAN single point with band energies (32 atoms, 75 k-points, bands at 4 k-points): 11 s on 16 vCPUs (AMD EPYC).", "Our DFT code, r²SCAN DFPT permittivity and Born charges with their ground state (32 atoms, 3×3×3 k-mesh): 12 min on 16 vCPUs (AMD EPYC).", "Our DFT code, r²SCAN DFPT Γ-point phonons with their ground state (32 atoms, 3×3×3 k-mesh): 43 min on 16 vCPUs (AMD EPYC).", "pydefect, finite-size charge corrections, 11 runs: 2 to 3 s each on 4 vCPUs (AMD EPYC), summing to 24 s.", "Its runs, timed or not, include those on the perfect crystal, and any on an element, but not those behind its hull of competing phases."]}}